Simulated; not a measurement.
{"formula": "K2Pt(IO3)6", "space_group": "R-3", "property": "effective masses", "method": {"name": "r²SCAN without spin–orbit coupling or phonons, as the bare bands' conductivity masses, averaged over each edge's carriers at 300 K", "program": "The DFT code and BoltzTraP2 26.3.1"}, "notes": ["A carrier's mass is the harmonic mean over directions.", "The distance to the next band is the least at one k-point, among the states within 0.1 eV of the edge.", "Spin–orbit coupling on its heavy atoms can change the masses markedly.", "Coordinates of k are in the reciprocal axes of the conventional cell.", "The remaining notes are on the crystal's structure and ground state.", "In our tests on compounds of Rh, Ir, Pd, Pt or Au with oxygen or a halogen, the gap in r²SCAN was typically 30 to 50% narrower than HSE06's, which may itself be too wide.", "With spin–orbit coupling a gap in r²SCAN is usually too narrow, so it needn't be nearer the real one than the gap without."], "caution": "Some of these results are doubtful; see the notes after them.", "structure": {"cell": {"a": 11.241, "c": 11.403}, "sites": [["K", "6c", 0, 0, 0.3247], ["Pt", "3a", 0, 0, 0], ["I", "18f", 0.0182, 0.4093, 0.7749], ["O", "18f", 0.0536, 0.5716, 0.3607], ["O", "18f", 0.0744, 0.9121, 0.108], ["O", "18f", 0.0672, 0.5399, 0.119]], "relaxed_in": "r²SCAN", "starting_structure": "a calculated one from the Materials Cloud three-dimensional crystals database, as copied in the data set Massive Atomic Diversity"}, "values": {"electron_mass_mₑ": 19, "electron_masses_by_direction_mₑ": {"in the ab plane": 17, "along c": 23}, "electron_density_of_states_mass_mₑ": 21, "effective_density_of_conduction_states_at_300_K_per_cm3": 2.5e+21, "conduction_bottom_at": "zone-boundary point k = (0, 1, 0.5)", "distance_to_the_next_conduction_band_eV": 0.0, "hole_mass_mₑ": 6.5, "hole_masses_by_direction_mₑ": {"in the ab plane": 6.3, "along c": 7.1}, "hole_density_of_states_mass_mₑ": 12, "effective_density_of_valence_states_at_300_K_per_cm3": 1e+21, "valence_top_at": "Γ", "distance_to_the_next_valence_band_eV": 0.0}, "ground_state": {"method": "r²SCAN", "program": "dft", "energy_above_hull_meV_per_atom": 0, "magnetic_order": "none"}, "notes_on_the_results": {"notes": ["Two bands meet at the conduction bottom, to within 5 meV.", "HSE06 puts the valence top at zone-boundary point k = (0.5, 0.5, 0), so the holes' masses may differ from these."], "on_the_method": {"known_error": "We have no test on bands as narrow as its electrons' and holes', whose masses depend strongly on the functional, and whose real carriers often hop as small polarons."}}, "run_times": {"this_property": ["r²SCAN single point with band energies, 5 runs (27 atoms, 3×3×3 k-mesh): from 11 s (bands at 30 k-points) to 43 s (bands at 320 k-points) on 16 vCPUs (AMD EPYC), summing to 2.1 min.", "BoltzTraP2, band interpolation and Boltzmann transport (27 atoms, 7 bands, 289 irreducible k-points): 5 s on 4 vCPUs (AMD EPYC).", "Together these used 35 vCPU-minutes."]}}